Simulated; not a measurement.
{"formula": "Y12Co6Si", "space_group": "Im-3", "property": "Bader charges", "method": {"name": "r²SCAN, with Bader's analysis of the density", "program": "our DFT code", "known_error": "In our tests on over 100 crystals, our DFT code's and VASP's mean charges of an element differed by 0.01 e in the median, and by about 0.3 e at most, in perchlorates, where our DFT code's match a calculation with all the electrons."}, "notes": ["A Bader charge is not an oxidation state: in a salt it's usually smaller, and in an alloy it also counts how the atoms share the space.", "Our own script averages the atoms' charges, and gives any maximum of the density on a bond between two like atoms of a non-metal or metalloid to those atoms.", "Electrons between the atoms, as in an electride, count as an atom's unless the density has a maximum there.", "The remaining notes are on the crystal's structure and ground state.", "r²SCAN puts the magnetic metals Cr, Fe and Co too low in energy beside many of their compounds, so one that has been made can seem unstable, most of all where that element is among its competing phases.", "r²SCAN can give a metal moments that are too large, or that the real one lacks, and can choose the wrong order."], "structure": {"cell": {"a": 9.648}, "sites": [["Y", "24g", 0, 0.1926, 0.2995], ["Co", "12e", 0.1116, 0, 0.5], ["Si", "2a", 0, 0, 0]], "relaxed_in": "r²SCAN", "starting_structure": "a calculated one from the Alexandria database"}, "values": {"mean_charges_e": {"Y": 1.25, "Co": -1.85, "Si": -2.41}, "mean_basin_volumes_Å3": {"Y": 19.8, "Co": 25.7, "Si": 43.1}, "electrons_outside_the_atoms_per_formula_unit": 1.45}, "ground_state": {"method": "r²SCAN", "program": "our DFT code", "energy_above_hull_meV_per_atom": 47, "magnetic_order": "ferrimagnetic"}, "notes_on_the_results": {"notes": ["The density has maxima away from the nuclei, whose 1.45 electrons per formula unit belong to no atom.", "The basins leave out 3% of the cell, where the density is under 0.001 electrons per bohr³ or belongs to no atom."]}, "run_times": {"this_property": ["Our DFT code, r²SCAN single point with Bader charges (19 atoms, 6×6×6 k-mesh, spin-polarised): 61 s on 16 vCPUs (AMD EPYC)."]}}